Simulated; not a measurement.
{"formula": "NbVO4", "space_group": "C2", "property": "lattice thermal conductivity", "of": {"temperature_K": 600}, "method": {"name": "the phonons' Boltzmann equation with three-phonon, four-phonon and isotope scattering but none by spins, and wave-like tunnelling between branches, on forces from r²SCAN+U", "program": "The DFT code, phono3py 4.13 and FourPhonon 1.3, with our own scripts for the force constants", "known_error": "Our test against measurement left out runs that failed such a check."}, "notes": ["Nb and V are ordered here on sites with like surroundings, over which a real sample may mix them at random. The conductivity is the ordered model's. Scattering by disorder is left out, so the disordered alloy's may be several times lower, above all where it mixes unlike masses.", "The forces are those of the ferromagnetic state that was calculated, at 0 K. Heat that the spins carry is left out, and so is their scattering of phonons. That scattering would lower the lattice's part, above all where the spins are disordered. In our test at 300 K, MnF₂, MnO and MnTe, and NiO and Fe₂O₃ with a U, came out at 0.7 to 1.4 times their measured conductivities, but Cr₂O₃ at 3.4 times.", "An element's sites are numbered in the order in which the structure lists them.", "Wavevectors q are in the reciprocal axes of the conventional cell.", "The remaining notes are on the crystal's structure and ground state.", "In our tests on oxides, the gap in r²SCAN with a U missed measured ones by 0.5 eV on average, and was about as often too wide as too narrow.", "r²SCAN+U can choose the wrong magnetic order, or give one to a crystal that really has none."], "caution": "Some of these results are doubtful; see the notes after them.", "values": {"conductivity_W_per_m_K": null}, "structure": {"cell": {"a": 5.52, "b": 5.501, "c": 5.537, "beta": 119.15}, "sites": [["Nb", "2a", 0, 0, 0], ["V", "2b", 0, 0.2732, 0.5], ["O", "4c", 0.201, 0.0113, 0.4116], ["O", "4c", 0.2107, 0.2679, 0.9296]], "relaxed_in": "r²SCAN+U (U = 1 eV on V)", "starting_structure": "a calculated one from the Materials Project"}, "ground_state": {"method": "r²SCAN+U", "program": "dft", "energy_above_hull_meV_per_atom": 62, "magnetic_order": "ferromagnetic"}, "notes_on_the_results": {"notes": ["Those differ slightly, which adds to the error of any difference between the runs, and can by itself fail a check.", "The conductivity isn't settled, since the fitted force constants miss the harmonic forces by 5.1%, where the limit is 5%. That is a failure of the fit, which in a magnet or a metal can come of the electrons changing their state as the atoms move.", "Its phonons' widths are on average 8.9% of their frequencies, where we trust this perturbation theory only up to 8%. The solution itself came to 3.46 W/(m K), as a mean over directions. That and the figures below may be far off, and count as no values. In our tests, crystals that were too anharmonic mostly came out at 0.4 to 0.9 times their measured conductivities, but CuI at 4 times. The force constants were fitted to the forces in 244 randomly displaced supercells, without the long-range forces of Born charges, for which the crystal's gap in r²SCAN+U is too narrow.", "By direction, the solution came to 4.46 W/(m K) along a, 3.92 along b and 2.53 along c, and its principal values are 2.00, 3.92 and 4.46. The lowest lies 1° from the normal to a and b.", "The heat capacity is 3.13 MJ/(m³ K). In displacements as large as classical thermal motion's, the cubic forces are 22% of the harmonic ones. The strongest bonds set that figure, which says little of a loosely held atom. Over all the modes, most of which carry little heat, the phonons' widths are on average 8.9% of their frequencies. Four-phonon collisions make 12% of the scattering of those that carry the heat.", "Half of the heat is carried by phonons below 103 cm⁻¹, and nine tenths below 322, in a spectrum that reaches 876. Half is carried by free paths of over 3.0 nm, in modes that hold 3.7% of the heat capacity. Half is carried by phonons that are faster than 3.6 km/s, and half by those that live longer than 0.77 ps. These medians follow whichever modes still carry the heat, so more scattering can raise them. Those figures are of the mean over directions. In the worst one, half of the heat is carried by modes that hold 1.2% of the heat capacity, and the carriers' velocities have a median component that way of 2.1 km/s, and their lifetimes a median of 0.99 ps. In the best, those are 2.2%, 3.0 km/s and 0.79 ps.", "By frequency, in steps of 100 cm⁻¹ from zero, the shares of the heat are 49, 24, 15, 5, 2 and 1%, with 5% above 600. By branch, counted from the lowest at each wavevector, the first 6 carry 21, 26, 18, 6, 6 and 4%, and the other 12 together 18%.", "These are the 8 modes with the largest shares of the heat on this mesh of 2,662 wavevectors, each with its number of equivalent wavevectors, its frequency, speed and lifetime, and their joint share: branch 2 at q = (1/11, 1/11, −1/11), ×4, 26 cm⁻¹, 3.6 km/s, 22 ps, 1.4%; branch 3 at q = (0, 0, 1/11), ×2, 38 cm⁻¹, 6.0 km/s, 11 ps, 1.3%; branch 3 at q = (1/11, 0, 0), ×2, 48 cm⁻¹, 7.8 km/s, 6.0 ps, 1.1%; branch 3 at q = (0, 1/11, 0), ×2, 42 cm⁻¹, 7.6 km/s, 5.9 ps, 1.0%; branch 3 at q = (1/11, 0, −1/11), ×2, 47 cm⁻¹, 7.7 km/s, 5.2 ps, 1.0%; branch 2 at q = (1/11, 1/11, 0), ×4, 28 cm⁻¹, 3.5 km/s, 14 ps, 0.9%; branch 3 at q = (0, 1/11, 1/11), ×4, 53 cm⁻¹, 6.5 km/s, 4.0 ps, 0.9%; branch 1 at q = (1/11, 1/11, −1/11), ×4, 24 cm⁻¹, 3.2 km/s, 16 ps, 0.8%. The modes nearest Γ also stand for the longer waves that the mesh misses, so their shares, and those of the lowest frequencies, depend on the mesh.", "It would be 12% higher without four-phonon scattering, the same with one isotope of each element, and 3% lower by relaxation times, which treat every collision as resisting the flow. Tunnelling between modes gives 23% of it, or 0.81 W/(m K), which is left out of the shares of the heat above. Our own correction for the longest sound waves, which phono3py's mesh samples poorly, gives 5% of the conductivity. In grains of 100 nm, whose walls scatter every phonon, it is 3.22 W/(m K), or 93% as much. That includes 0.81 W/(m K) of tunnelling, which was calculated again with the walls' scattering added to the modes' widths. Of the heat in those grains, tunnelling aside, half is carried below 117 cm⁻¹ and nine tenths below 334, and the lowest three branches carry 62%. With tunnelling, the conductivity within such a grain is 4.14 W/(m K) along a, 3.70 along b and 2.31 along c. Tunnelling isn't calculated again for the mean values without four-phonon scattering and with one isotope of each element, but is held at 0.81 W/(m K).", "By the fitted force constants, the lowest optical mode at Γ is 110 cm⁻¹, moving the atoms mostly along a, with 47% of its kinetic energy on Nb, 30% on V and 23% on O (23% on O1); and the lowest mode of the waves that double the cell, at q = (0, 0, 1/2), is 36 cm⁻¹, moving the atoms mostly along a, with 76% of its kinetic energy on Nb, 13% on O and 11% on V. Under 40 cm⁻¹ the fit can be off by tens of cm⁻¹, and can hide a weak instability. A mode can be low because its atoms are heavy, so these shares needn't show which atom is held most loosely.", "At 600 K its phonons are strongly damped. Heat then also shifts their frequencies, which is left out, and can change the value by a third or more.", "Its harmonic spectrum, by frozen waves, leaves it unsettled whether any mode is imaginary. The lowest came out at 37i cm⁻¹ at q = (0, 1/3, 0).", "The remaining notes are on the crystal's structure and ground state.", "The crystal lies 62 meV per atom above another structure of this formula, one from OQMD in space group C2/m."]}, "run_times": {"this_property": ["Drawing of randomly displaced supercells: 2 s on 4 vCPUs (AMD EPYC).", "r²SCAN+U single point, 247 runs (spin-polarised): from 15 s (18 atoms, 75 k-points) to 4.9 min (30 atoms, 126 k-points) on 16 vCPUs, summing to 3.8 h.", "r²SCAN+U single point (24 atoms, 84 k-points, spin-polarised): 2.1 min on 16 vCPUs (AMD EPYC).", "phono3py and FourPhonon, phonon Boltzmann transport with three-phonon scattering and randomly sampled four-phonon processes, after a fit of force constants to given forces (6 atoms, 2,662 three-phonon q-points): 9.4 min on 16 vCPUs (AMD EPYC).", "Together these used 63 vCPU-hours."]}}